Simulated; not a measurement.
{"film": "amorphous Ga₂O₃", "defect": "one Cl in place of an O", "series": "Cl atoms in place of O in amorphous Ga₂O₃, from site to site", "method": "Plane-wave PAW DFT in our DFT code, at the one k-point (¼, ¼, ¼) and at the film's own fixed lattice. r²SCAN found the structures, with the middle of a smooth cutoff at 330 eV in the searches and then at 540 eV. HSE06, DD-PBE0 and HISS are single points at those structures, at 510 eV. DD-PBE0 has 1/ε∞ = 0.307 of exact exchange, by the film's calculated ε∞, and HISS is a double range-separated hybrid. An even number of electrons was relaxed without spin, and then tested for a lower magnetic state in r²SCAN, but not in the hybrids. \"HSE06, relaxed\" is no single point, but has each structure converged again in HSE06. At each charge DFT relaxed starting structures about the site. Where a first round of those gave a form of the wanted sort, with an even number of electrons, a learned potential proposed more. The lowest form of that sort was taken, which needn't be the lowest in the cell. Where hops were searched, it then settled, step by step, into any lower minimum that it reaches with its charge kept, either over less than 0.2 eV or, if that minimum is no hop away, by a way no higher than its lowest hop. The film wasn't annealed about it. At +1 it's the ion Cl⁻ at the chosen O's site, or within 2.5 Å of it. At −1, r²SCAN searched for a form that traps two further electrons on metals, of which one lies within 4.2 Å of that site or of the ion. Where there is none, or the level (+1/−1) lies over the conduction edge, it's a shallow donor as far as this search shows, and any such trap is at most metastable. Its starts had the ion at or beside its site, so that form and level are for an ion that has had no time to diffuse away. Parting into a neutral vacancy and a distant ion is often lower, and is estimated apart, where both were calculated. That adds the vacancy's formation energy to that of the added ion that is its cell's lowest in r²SCAN, with no interaction or barrier. Charge 0 wasn't searched, since all three traps of one electron that we tested gave it to the band in a larger cell. A formation energy has the Fermi level at the same method's conduction edge, counts Cl from ½Cl₂ and O from ½O₂ at rest, and has Kumagai and Oba's correction for a charge's images. A level (q/q′) is the Fermi level at which those charges' lowest forms tie. Unless they say otherwise, levels are counted from the same method's conduction edge in the perfect cell, with its atoms at rest, so a positive one is in the band. The valence edge is that cell's highest filled level, and a level under it means that the holes would rather be in the band. Two charges' forms may lie at different places, and what is calculated from both then includes the energy of that move. The edges are from a 2×2×2 mesh through Γ. Electrons that spread over more than a quarter of the atoms are the band's, and give no value. Atoms' charges and spins, lengths and harmonic wavenumbers are r²SCAN's, the last with all but the defect's own atoms held. A free energy adds the ideal gases, those atoms' modes and an O₂'s spin states, less the chosen O's three modes for each O of the film that those atoms include or replace, and no other change in the film's vibrations or edges. To see whether the glass itself had relaxed, each of r²SCAN's forms was undone and relaxed, which can miss a gain. A form one hop away wasn't, and may include one. It's the end of a hop that was recorded, and others may end lower. In, Ga and Zn count as bonded to O, F or N within 2.65, 2.35 and 2.5 Å, and to Cl within 0.35 more. Two anions are bonded within 2.1 Å, or 2.3 with Cl. A metal's count of O leaves out an added O₂. Its bond to O is broken or made if it passes that length by 0.15 Å on both sides. Coordinates are in Å from the middle of the defect's anions, or from the O that has most of a lone hole, as are a form's distances to the chosen site and to other forms. The film's change leaves out any atom that is added or taken out, with its bonds.", "film's_making": "The film is modelled by 8 cubic, periodic and stoichiometric cells of 180 atoms, with no surface and no hydrogen of their own. A learned potential cooled each from a melt, at 10 K/ps from 1,900 to 700 K, at no pressure. r²SCAN relaxed the cells to zero pressure, though a cube keeps a shear stress of about 1 GPa, and aged them: it put a vacancy (neutral, and +2) or a proton at each O, or a hydride beside each metal atom, relaxed, undid that and relaxed again, and kept any form that was over 0.04 eV lower with no O–O or metal–metal bond. A wider search can still find lower ones. A sputtered or ALD film isn't made so, and its structure may differ.", "known_errors": "At 30 sites of ten such defects in three compositions, r²SCAN's search was repeated with up to twice the starts and other random shakes. Of their 55 forms, 51 kept their energy within 0.05 eV. The other four differed by 0.3 to 0.5 eV (20 to 35% of r²SCAN's mean gap), two each way, so a search can miss a lower form. The two that fell were among the five traps beside F or Cl, so the level (+1/−1) may well be too high, there by 0.15 eV. In cells four times as large, relaxed again in r²SCAN at the lower cutoff and with no new search, 55 formation energies moved by 0.13 eV, and 39 levels by 0.12 (root mean squares; both about 9% of that gap). Those of charged added O, of two holes and of two trapped electrons moved by up to 0.5. At the same structures, 16 r²SCAN levels differed in VASP by 0.04 eV, and 47 formation energies by 0.08 (root mean squares; 3 and 6% of that gap). At 15 sites this defect's formation energy at +1 was higher there, by 0.13 eV (9%) on average, for a reason that we haven't traced. From each method's conduction edge, 27 two-electron levels of added O, and of N, F or Cl in an O's place, lay on average 0.60 eV higher in r²SCAN than in the RPA with G₀W₀'s edge, and 0.42 higher in HSE06 (20 and 14% of G₀W₀'s gap). DD-PBE0's and HISS's differed from the RPA's by 2 and 4% of it (root mean squares).", "lab_check": "No energy or level of this defect in an amorphous film was compared with a measurement, so those and their trends with composition are unchecked. In crystals, the enthalpies of making ZnCl₂, GaCl₃ and InCl₃ from their metals' oxides and Cl₂, with O₂ given off, were compared with measured ones, at 298 K and with r²SCAN's harmonic modes. HSE06's were 0.06 eV off for each Cl (a root mean square; 25% of these small enthalpies), within our bar of 0.2 eV, r²SCAN's 28%, DD-PBE0's 24% and HISS's 9%. HSE06's changes between metals were off by 12% of the measured changes, within our bar of 50%. None has dispersion, which would lower these open crystals, so errors may cancel there. HSE06's gap of amorphous InGaZnO₄ is 21% under measured ones, and DD-PBE0's and HISS's are 8 to 9% over.", "cell": {"atoms": "Ga72 O108", "side_Å": 12.82, "film's_density_g/cm³": 5.26}, "site": "cell 4, site 93 (Ga4), an O that was chosen at random, apart from its cell's others", "that_O_in_the_perfect_film": {"its_metals_(and_how_many_O_each_has)": "Ga at 1.86 Å (4 O), Ga at 1.94 Å (5 O), Ga at 2.05 Å (5 O), Ga at 2.08 Å (6 O)", "Bader_charge_e": -1.33, "electron's_potential_energy_over_the_mean_at_O_eV": -0.29, "atoms_within_3.5_Å_of_it_xyz": "O 0.00 0.00 0.00; Ga 0.81 1.53 0.67; Ga 0.74 -1.55 0.91; Ga -1.79 0.89 -0.45; Ga 0.20 -0.84 -1.89; O 1.53 -1.75 -0.84; O -0.91 2.25 0.68; O -1.47 0.01 -2.10; O -0.79 -1.19 2.27; O 1.14 0.87 -2.38; O 1.27 1.08 2.41; O -3.01 -0.11 0.48; O -0.97 -2.62 -1.74; O 2.05 2.60 0.02; Ga -2.50 -0.43 2.24; O 2.28 -1.59 1.94; O 0.00 -3.25 0.99"}, "cell's_gap_eV": {"r²SCAN": 2.46, "HSE06": 3.62, "DD-PBE0": 4.93, "HISS": 4.68, "HSE06, relaxed": 3.64}, "calculated_static_permittivity_in_the_correction": 11.1, "charges": [{"charge": "+1", "starting_structures": "35, of which 2 went to another place or bonding", "it_is": "a chloride ion", "its_anions": [{"atom": "Cl", "its_metals_(and_how_many_O_each_has)": "Ga at 2.37 Å (3 O), Ga at 2.66 Å (4 O), Ga at 2.68 Å (4 O)", "Bader_charge_e": -0.67}], "from_the_chosen_site_Å": 1.05, "film's_change": {"furthest_move": "O by 2.84 Å", "move_over_0.5_Å": "5 O and 3 Ga", "bonds_broken": "4 Ga–O", "bonds_made": "7 Ga–O"}, "atoms_within_3.5_Å_xyz": "Cl 0.00 0.00 0.00; Ga 1.19 2.04 -0.15; Ga -1.74 1.60 -1.21; Ga -1.95 0.65 1.72; O 1.79 -1.23 -1.83; O 1.89 1.56 1.44; Ga 0.35 -0.46 -2.80; O -0.46 2.84 -0.47; O 0.52 -2.87 0.11; O -1.29 0.44 -2.62; O -2.81 1.16 0.16; O -2.05 -1.23 1.94; Ga -0.99 -2.63 1.28; Ga 2.40 -0.06 2.19; O 2.88 -1.35 0.95; Ga 2.34 -2.42 -0.41; O -0.92 1.66 2.83; O -0.85 -2.17 -2.59", "its_own_atoms'_wavenumbers_cm⁻¹": [264, 208, 174], "formation_energy_eV": {"r²SCAN": 2.83, "HSE06": 3.21, "DD-PBE0": 3.73, "HISS": 3.71, "HSE06, relaxed": 3.22}, "of_which_the_images'_correction_in_r²SCAN_eV": 0.11, "to_add_for_a_free_energy_eV": {"against": "1 bar of Cl₂ and 0.2 bar of O₂"}}, {"charge": "−1", "starting_structures": "49, of which 14 shared their charge with a band, or had no bond to hold it", "it_is": "a chloride ion, with two electrons trapped near it", "its_anions": [{"atom": "Cl", "its_metals_(and_how_many_O_each_has)": "Ga at 2.27 Å (4 O), Ga at 2.44 Å (4 O)", "Bader_charge_e": -0.65}], "trapped_electrons": {"of_the_highest_filled_level": "Ga with 3 O has 27% (and gains 0.75 e), Ga with 4 O has 16% (and gains 0.40 e)", "closest_of_those_metals": "Ga–Ga at 2.52 Å, against 3.54 in the perfect film"}, "from_the_chosen_site_Å": 1.84, "film's_change": {"furthest_move": "O by 2.82 Å", "move_over_0.5_Å": "7 O and 6 Ga", "bonds_broken": "6 Ga–O", "bonds_made": "5 Ga–O"}, "atoms_within_3.5_Å_xyz": "Cl 0.00 0.00 0.00; Ga -0.80 -1.98 0.76; Ga -1.79 1.09 1.26; O -2.13 -0.79 1.54; O 0.91 -2.59 -0.44; O 1.99 2.01 0.75; Ga 1.52 2.33 -1.10; Ga 2.55 0.49 1.62; O -2.59 1.67 -0.34; Ga 0.93 0.67 -2.90; Ga -1.50 2.20 -1.67; O 2.09 -0.73 -2.26; O 3.12 -0.85 0.48; O -0.77 2.17 2.33; O -0.97 1.02 -3.02; O 1.41 0.29 3.02; Ga 2.61 -1.93 -0.89; O -0.21 3.32 -0.95", "its_own_atoms'_wavenumbers_cm⁻¹": [304, 248, 127], "trapped_electrons'_Kohn–Sham_level_from_the_conduction_edge_eV": {"r²SCAN": -0.72, "HSE06": -1.37, "DD-PBE0": -2.47, "HISS": -1.93, "HSE06, relaxed": -1.45}, "formation_energy_eV": {"r²SCAN": 3.21, "HSE06": 3.09, "DD-PBE0": 2.59, "HISS": 2.94, "HSE06, relaxed": 3.05}, "of_which_the_images'_correction_in_r²SCAN_eV": 0.13, "to_add_for_a_free_energy_eV": {"against": "1 bar of Cl₂ and 0.2 bar of O₂"}}], "between_the_charges'_forms_in_r²SCAN_Å": {"+1 and −1": 0.8}, "levels_from_the_conduction_edge_eV": {"(+1/−1)": {"r²SCAN": 0.19, "HSE06": -0.06, "DD-PBE0": -0.57, "HISS": -0.39, "HSE06, relaxed": -0.08}}, "stablest_of_these_charges_at_the_conduction_edge,_before_any_hop": {"r²SCAN": "+1", "HSE06": "−1", "DD-PBE0": "−1", "HISS": "−1", "HSE06, relaxed": "−1"}, "those_methods_agree_on_it": false, "formation_energy_of_this_site's_bare_vacancy,_before_any_settling_elsewhere,_by_charge_eV": {"+2": {"r²SCAN": 4.65, "HSE06": 4.87, "DD-PBE0": 5.92, "HISS": 5.68, "HSE06, relaxed": 4.92}, "0": {"r²SCAN": 3.83, "HSE06": 3.66, "DD-PBE0": 3.78, "HISS": 4.06, "HSE06, relaxed": 3.66}}, "energy_of_filling_it_from_½Cl₂,_with_electrons_at_the_conduction_edge_eV": {"from charge 0 to +1": {"r²SCAN": -1.0, "HSE06": -0.45, "DD-PBE0": -0.05, "HISS": -0.34, "HSE06, relaxed": -0.44}, "from charge +2 to +1": {"r²SCAN": -1.81, "HSE06": -1.66, "DD-PBE0": -2.19, "HISS": -1.96, "HSE06, relaxed": -1.7}}, "if_it_parts_into_that_vacancy_and_a_distant_ion": {"added_ions_compared_in_this_cell": 1, "formation_energy_of_the_lowest_at_−1_eV": {"r²SCAN": -1.39, "HSE06": -1.36, "DD-PBE0": -2.0, "HISS": -1.98, "HSE06, relaxed": -1.39}, "its_sum_with_the_neutral_vacancy's_eV": {"r²SCAN": 2.44, "HSE06": 2.3, "DD-PBE0": 1.78, "HISS": 2.08, "HSE06, relaxed": 2.27}, "that_sum_over_the_searched_form_at_−1_eV": {"r²SCAN": -0.77, "HSE06": -0.79, "DD-PBE0": -0.82, "HISS": -0.86, "HSE06, relaxed": -0.78}, "level_(+1/−1)_with_that_sum,_from_the_conduction_edge_eV": {"r²SCAN": -0.2, "HSE06": -0.46, "DD-PBE0": -0.97, "HISS": -0.82, "HSE06, relaxed": -0.47}}, "notes": ["At charge −1 the ion lies 1.8 Å from its site, so that form may be better seen as an added ion near a neutral vacancy.", "At charge +1, the film doesn't go back once the defect is undone, but in r²SCAN stays 0.08 eV over where it began.", "At charge −1, the film doesn't go back once the defect is undone, but in r²SCAN stays 0.71 eV over where it began.", "At charge +1, r²SCAN's search also reached a form that is 0.19 eV lower, but isn't counted, as it has another place or bonding.", "In r²SCAN it's a shallow donor here, unless the ion can leave its site behind, and this form at −1 is at most metastable."], "note_on_the_runs": "A run of rough relaxations has up to four, with the time of all and the steps of the longest.", "run_times": ["rough r²SCAN relaxations of a search, in our DFT code, 39 runs (180 atoms): 89 to 2,364 s each on 4 vCPUs (AMD EPYC, Intel Xeon).", "relaxations with a learned potential, and not DFT (180 atoms): 9 s on one shared H100.", "r²SCAN relaxation and single point, in our DFT code, 4 runs (180 atoms): 164 to 403 s each on 8 vCPUs (AMD EPYC, Intel Xeon).", "single points in HSE06, DD-PBE0, HISS, with the search for lower states, in our DFT code, 2 runs (180 atoms): 44 to 52 s each on one H100.", "HSE06 relaxation and single point, in our DFT code, 2 runs (180 atoms): 22 to 30 s each on one H100.", "r²SCAN force constants by finite differences, in our DFT code, 3 runs (180 atoms): 184 to 286 s each on 8 vCPUs (AMD EPYC, Intel Xeon).", "the molecule Cl₂ in each method, with its modes, in our DFT code (2 atoms): 120 s on 8 vCPUs (AMD EPYC).", "the molecule O₂ in each method, in our DFT code (2 atoms): 46 s on one H200.", "rough r²SCAN relaxations of a search, in our DFT code (180 atoms): 8 s on one H200.", "r²SCAN relaxation and single point, in our DFT code (180 atoms): 11 s on one H200.", "single points in HSE06, DD-PBE0, HISS, with the search for lower states, in our DFT code (180 atoms): 58 s on one H200.", "HSE06 relaxation and single point, in our DFT code (180 atoms): 18 s on one H200.", "single points in r²SCAN, HSE06, DD-PBE0, HISS, with the search for lower states, in our DFT code (180 atoms): 122 s on one H200.", "single points in HSE06, with the search for lower states, in our DFT code (180 atoms): 39 s on one H200."]}